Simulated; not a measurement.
{"formula": "BaCuF6", "space_group": "R-3m", "property": "relaxed structure and formation energy", "method": {"name": "r²SCAN", "program": "dft", "known_error": "On oxides and halides in our tests, it missed measured formation enthalpies by 0.07 eV per atom and volumes by 1% on average. Its competing phases and elements may have used any of our builds. Put on one zero, their energies agreed within 0.13 meV per atom in nine of ten, but about one magnetic run in fifty ended in another state."}, "notes": ["A learned potential took the relaxation's first steps, and DFT finished it. No distortion of lower symmetry was looked for, except any that an order of spins or orbitals brings, so the crystal may be unstable against one.", "The hull is built from a list of measured and predicted phases of these elements, in the same method. Most of those were relaxed by a learned potential and then loosely by DFT, which in a few left the potential's cell as it was.", "In our tests the cohesive energies of 22 transition metals missed by 0.4 eV per atom on average, and a compound carries its elements' errors in proportion.", "The states at the Fermi level are averaged over about 0.1 eV.", "The formation energy is relative to bcc Ba, fcc Cu and F₂ molecules.", "Without a U, r²SCAN can turn an insulating oxide or halide with moments into a metal.", "r²SCAN can give a metal moments that are too large, or that the real one lacks, and can choose the wrong order."], "caution": "Some of these results are doubtful; see the notes after them.", "structure": {"cell": {"a": 5.159, "c": 14.381}, "sites": [["Ba", "3a", 0, 0, 0], ["Cu", "3b", 0, 0, 0.5], ["F", "18h", 0.1642, 0.8358, 0.426]], "relaxed_in": "r²SCAN", "before_relaxation": {"source": "a calculated one from the Alexandria database", "space_group": "R-3m", "cell": {"a": 5.246, "c": 14.682}, "sites": [["Ba", "3a", 0, 0, 0], ["Cu", "3b", 0, 0, 0.5], ["F", "18h", 0.164, 0.836, 0.4254]]}}, "values": {"formation_energy_eV_per_atom": -2.43, "energy_above_hull_meV_per_atom": 37, "cohesive_energy_eV_per_atom": 3.83, "band_gap_eV": 0.0, "states_at_fermi_level_per_eV_per_atom": 0.36, "unenhanced_sommerfeld_coefficient_mJ_per_K2_per_mol_of_atoms": 0.85, "density_g_per_cm3": 4.73, "volume_Å3_per_atom": 13.81, "magnetic_order": "ferromagnetic", "kind_of_order_is_decided_in_this_method": false, "net_moment_μB_per_formula_unit": 1.0, "dimensions_of_bonding": 3, "is_polar": false, "nearest_neighbours_Å": {"Cu–F": 1.81, "Ba–F": 2.9}, "neighbours": {"Ba": "12 F at 2.90 Å", "Cu": "6 F at 1.81 Å [CuF₆ octahedron]", "F": "1 Cu at 1.81 Å and 2 Ba at 2.90 Å"}, "shortest_distances_of_other_pairs_Å": {"Ba–Cu": 3.82}, "lowest_mixture_of_other_formulas": [{"formula": "Ba3Cu2F12", "space_group": "Pnnm", "share_of_atoms": 0.708, "formation_energy_eV_per_atom": -3.083, "structure_is_by_analogy": true}, {"formula": "CuF3", "space_group": "R-3c", "share_of_atoms": 0.167, "formation_energy_eV_per_atom": -1.662, "structure_is_from": "our own calculations"}, {"formula": "F2", "space_group": "C2/c", "share_of_atoms": 0.125, "formation_energy_eV_per_atom": -0.048, "structure_is_from": "the Materials Project"}], "energy_above_that_mixture_meV_per_atom": 37}, "notes_on_the_results": {"notes": ["Through its 12 F, Ba shares edges with 6 Ba and 6 Cu. Through its 6 F, Cu shares edges with 6 Ba.", "Another structure of this formula, one from Alexandria in space group R-3m too but with its atoms arranged differently, lies 26 meV per atom below the crystal. That structure has a formation energy of −2.456 eV per atom and 13.7 Å³ per atom, and is listed with 8 atoms in its primitive cell. On its own mesh of k-points, that structure's gap is zero in r²SCAN (a full calculation may find another magnetic order, and a gap that differs by about 1 eV).", "The magnetic order is undecided, since the lowest states are too close to rank with confidence.", "The Cu ions lie on a symmetry axis and, by a rough count from the net moment, may have their d level partly filled. Uniform strains that split it led to no clearly lower state, but no run started from a Jahn–Teller distortion that alternates from ion to ion. So r²SCAN could have missed a gap that needs such a distortion, or an order of the orbitals or charges."]}, "run_times": {"relaxation_and_ground_state": ["The learned potential PET-MAD, first guess at the structure, which DFT may not use (8 atoms): 13 s on 4 vCPUs (AMD EPYC).", "r²SCAN single point, 9 runs (8 atoms): from 6 s (320 k-points, light settings) to 24 s (800 k-points, spin-polarised) on 4 vCPUs (AMD EPYC), summing to 1.9 min.", "r²SCAN single point, 5 runs (spin-polarised): from 9 s (16 atoms, 200 k-points, light settings) to 26 s (32 atoms, 128 k-points, light settings) on 16 vCPUs (AMD EPYC), summing to 68 s.", "r²SCAN relaxation (8 atoms, 7×7×7 k-mesh, spin-polarised, 5 steps): 9 s on 16 vCPUs (AMD EPYC).", "r²SCAN single point with band energies, 2 runs (8 atoms, 800 k-points, spin-polarised): 9 s (bands at 21 k-points) and 17 s (bands at 209 k-points) on 16 vCPUs (AMD EPYC).", "Together these used 36 vCPU-minutes."]}}